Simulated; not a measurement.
{"formula": "CdSe", "space_group": "F-43m", "property": "barrier to an ion's migration", "of": {"ion": "Se", "charge": -2, "mechanism": "vacancy", "path": "the easiest"}, "method": {"name": "r²SCAN+rVV10 in a supercell, on paths from nudged elastic bands in the learned potential PET-OMat", "program": "The DFT code, with UPET 0.3.1 and ASE 3.30 for the paths", "known_error": "For doubly charged ions in crystals without moments we have compared only four barriers with measurements, which plain r²SCAN missed by 0.1 to 0.3 eV, three of them too low."}, "notes": ["Within one search, any second potential only recalculates the energies, with no atom moved, and its figures aren't given here."], "caution": "The crystal's structure or ground state is in some doubt; see the notes after the results.", "structure": {"cell": {"a": 6.101}, "sites": [["Cd", "4a", 0, 0, 0], ["Se", "4c", 0.25, 0.25, 0.25]], "relaxed_in": "r²SCAN+rVV10", "starting_structure": "a calculated one from the Materials Project"}, "values": {"barrier_eV": null}, "ground_state": {"method": "r²SCAN+rVV10", "program": "dft", "energy_above_hull_meV_per_atom": 0, "magnetic_order": "none"}, "notes_on_the_results": {"notes": ["No barrier is given, since with the charge of Se as a simple ion, the vacancy's supercell has no gap left, so either that isn't its charge or the supercell is too small.", "The search ran in the learned potential PET-OMat, in a supercell of 54 atoms that repeats every 12.9 Å, with the crystal's lattice held. The vacancy is made by removing Se²⁻, against a uniform background charge.", "Energies are counted from the vacancy's lowest form, and the potential's values, in the same supercell, are in brackets. Those come from structures that the potential relaxed and DFT didn't. The hop calculated in r²SCAN+rVV10 is one of 4.31 Å along ⟨110⟩, with its saddle at −0.71 eV (1.59).", "DFT's steps broke off before they had settled the saddle at −0.71 eV, so that energy is only the last step's, and is no result. The potential's own energies, on structures that it relaxed and DFT didn't, give 1.59 eV in this supercell. Taken as they stand, DFT's give a path in all three directions at 0.71 eV above the saddle that has sunk lowest. That figure comes from a run that broke down, so it is no result.", "The remaining notes are on the crystal's structure and ground state.", "At its size, the gap in r²SCAN+rVV10 is typically 20 to 40% too narrow, by our tests, and can be under half the real one."]}, "run_times": {"this_property": ["The learned potential PET-MAD, relaxations and nudged elastic bands for a vacancy's hops (53 atoms, minima and saddles relaxed again with 323 atoms): 2.1 min on 16 vCPUs (AMD EPYC).", "The learned potential PET-OMat, relaxations and nudged elastic bands for a vacancy's hops (53 atoms, at least 2 paths, minima and saddles relaxed again with 323 atoms): 5.3 min on 16 vCPUs (AMD EPYC).", "The learned potential PET-OMat, finite-difference Hessian to precondition DFT's steps, 2 runs (53 atoms): 24 to 26 s each on 4 vCPUs (AMD EPYC).", "r²SCAN+rVV10 single point, 13 runs (53 atoms, 1 k-point, charged cell): 30 to 41 s each on 4 vCPUs (AMD EPYC), summing to 8.0 min.", "Together these used 2.5 vCPU-hours."]}}